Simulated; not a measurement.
{"formula": "Co3(PO4)2", "space_group": "P2_1/c", "property": "band gap", "method": {"name": "HSE06, without phonons or spin–orbit coupling", "program": "dft", "known_error": "In our tests on 44 magnetic insulators of 3d metals, HSE06 missed the measured gap, mostly an edge of absorption, by 0.7 eV on average, and was usually too wide."}, "notes": ["Whether the gap is direct is judged in the zone of the magnetic cell, which is twice as large as the crystal's primitive cell and folds its bands.", "Excitations within a partly filled d shell can absorb light far below this gap.", "The remaining notes are on the crystal's structure and ground state.", "r²SCAN+U can choose the wrong magnetic order, or give one to a crystal that really has none."], "structure": {"cell": {"a": 5.064, "b": 8.371, "c": 8.798, "beta": 120.79}, "sites": [["Co", "2a", 0, 0, 0], ["Co", "4e", 0.0195, 0.1395, 0.6147], ["P", "4e", 0.3425, 0.6944, 0.3027], ["O", "4e", 0.1955, 0.6371, 0.7441], ["O", "4e", 0.1889, 0.5795, 0.1431], ["O", "4e", 0.2767, 0.6432, 0.4472], ["O", "4e", 0.3102, 0.1951, 0.1267]], "relaxed_in": "r²SCAN+U (U = 2.3 eV on Co)", "starting_structure": "a measured one from the Crystallography Open Database"}, "values": {"band_gap_eV": 4.74, "gap_type": "direct", "least_direct_gap_eV": 4.74, "sizes_of_the_largest_moments_within_atomic_spheres_μB": {"Co": 2.66}}, "measured": ["Measured: ordered moment 3.77 μB (single crystal, for Co, 4.2 K, single-crystal neutron diffraction).", "Measured: ordered moment 3.49 μB (single crystal, for Co, 4.2 K, single-crystal neutron diffraction)."], "ground_state": {"method": "r²SCAN+U", "program": "dft", "energy_above_hull_meV_per_atom": 0, "band_gap_eV": 3.61, "magnetic_order": "antiferromagnetic"}, "run_times": {"this_property": ["HSE06 single point (52 atoms, 12 k-points, spin-polarised): 86 s on 16 vCPUs (AMD EPYC)."]}}